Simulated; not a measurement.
{"series": "CH2C(O)CCHCHC*, on the clean faces of conductors", "what_changes": "the face", "about": "These values are gathered from the members' own records, and the series may have further members that aren't given here. A pair of members is compared in the methods that have both. The methods disagree on it if two put it in opposite orders, each by more than any stated margin, and it's otherwise too close to tell if one is within that margin. Signs are counted likewise. A percentage is null where the mean size is within the margin. Agreement between methods doesn't show that they're right.", "quantities": [{"quantity": "the energy of 6 CH4(g) + H2O(g) → CH2C(O)CCHCHC* + 11 H2(g), in eV", "methods_and_checks": ["Plane-wave PAW DFT. rev-vdW-DF2 made the structures and vibrations, from starts that learned potentials proposed, and r²SCAN+rVV10, optB88-vdW and RPBE are single points on those structures. optB88-vdW is close kin to rev-vdW-DF2, so their agreement shows little, and RPBE has no dispersion, so it binds large fragments too weakly. A star marks what is adsorbed. Each fragment is alone in its cell on a clean face, where a film that grows is crowded and rough. Energies are electronic, with no zero-point energy unless they say so. Against 9 binding energies of H, O and small molecules on Ru, Rh and Ir, derived from measurements, the mean absolute error was 0.33 eV (29% of the mean size) in rev-vdW-DF2, 0.49 (43%) in r²SCAN+rVV10, 0.33 (29%) in optB88-vdW and 0.29 (25%) in RPBE. In rev-vdW-DF2, all of them were too strong. RPBE's error is mostly that of NH₃ and two alkanes, which it binds too weakly or not at all. In rev-vdW-DF2, 7 differences between them of over 0.2 eV (0.61 on average) were 25% off, and 100% had the right sign. So rev-vdW-DF2 missed our pass mark (0.2 eV and 25%, with differences under 50% off and 85% right in sign). Trends between faces are barely tested. No measured case had a halogen, a precursor or a large ligand, or was on Mo or a compound."], "members": [{"member": "Pt(111)", "rev-vdW-DF2": 6.85, "r²SCAN+rVV10": 7.29, "optB88-vdW": 6.96, "RPBE": 9.23}, {"member": "Rh(211)", "rev-vdW-DF2": 5.42, "r²SCAN+rVV10": 5.97, "optB88-vdW": 5.49, "RPBE": 8.11}], "agreement": {"margin": 0.05, "all methods but RPBE": {"on_each_member's_sign": {"agree": 2, "disagree": 0}, "on_each_pair's_order": {"agree": 1, "disagree": 0}}, "all methods": {"on_each_member's_sign": {"agree": 2, "disagree": 0}, "on_each_pair's_order": {"agree": 1, "disagree": 0}}, "r²SCAN+rVV10 against rev-vdW-DF2": {"on_each_member's_sign": {"agree": 2, "disagree": 0}, "on_each_pair's_order": {"agree": 1, "disagree": 0}, "mean_difference": 0.495, "mean_absolute_difference_as_percent_of_the_mean_size": 8.1, "mean_absolute_difference_in_changes_between_members_as_percent_of_their_mean_size": 7.7}, "optB88-vdW against rev-vdW-DF2": {"on_each_member's_sign": {"agree": 2, "disagree": 0}, "on_each_pair's_order": {"agree": 1, "disagree": 0}, "mean_difference": 0.09, "mean_absolute_difference_as_percent_of_the_mean_size": 1.5, "mean_absolute_difference_in_changes_between_members_as_percent_of_their_mean_size": 2.8}, "RPBE against rev-vdW-DF2": {"on_each_member's_sign": {"agree": 2, "disagree": 0}, "on_each_pair's_order": {"agree": 1, "disagree": 0}, "mean_difference": 2.54, "mean_absolute_difference_as_percent_of_the_mean_size": 41.3, "mean_absolute_difference_in_changes_between_members_as_percent_of_their_mean_size": 21.7}}}]}